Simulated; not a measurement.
{"formula": "Ba3PtSb2", "space_group": "Pnma", "property": "electric field gradients and quadrupole couplings", "method": {"name": "r²SCAN+rVV10", "program": "dft", "known_error": "In our tests on 74 crystals, 83 quadrupole couplings of various elements lay typically 10% from the measured ones, and within 25% four times in five, though small ones can be far off."}, "notes": ["The gradients are for atoms at rest. Vzz is the tensor's principal value of largest size. A coupling is the size of eQVzz/h, for the isotope's tabulated quadrupole moment Q (Stone, IAEA, INDC(NDS)-0833, 2021). A site's number counts its element's sites in the structure's order.", "Spin–orbit coupling is left out, which can move the gradients at and beside Pt and Sb. In our tests it moved some heavy elements' by next to nothing, and Bi's in Bi₂Se₃ by over half.", "The remaining notes are on the crystal's structure and ground state.", "Without spin–orbit coupling, a narrow gap in r²SCAN+rVV10 of a compound of Sb, Te, Hg or Tl can be too wide as well as too narrow."], "caution": "Some of these results are doubtful; see the notes after them.", "values": {"sites": {"Ba1": {"Vzz_1e21_V_per_m2": 7.73, "asymmetry": 0.56, "isotope": "137Ba", "quadrupole_coupling_size_MHz": 44.1, "highest_NQR_line_MHz": 23.2}, "Ba2": {"Vzz_1e21_V_per_m2": -10.7, "asymmetry": 0.01, "isotope": "137Ba", "quadrupole_coupling_size_MHz": 61.3, "highest_NQR_line_MHz": 30.6}, "Ba3": {"Vzz_1e21_V_per_m2": 13.8, "asymmetry": 0.11, "isotope": "137Ba", "quadrupole_coupling_size_MHz": 79.0, "highest_NQR_line_MHz": 39.6}, "Pt": {"Vzz_1e21_V_per_m2": null}, "Sb1": {"Vzz_1e21_V_per_m2": 15.8, "asymmetry": 0.96, "Vzz_axis": "towards a neighbouring Pt", "isotope": "121Sb", "quadrupole_coupling_size_MHz": 208, "highest_NQR_line_MHz": 55.3}, "Sb2": {"Vzz_1e21_V_per_m2": 18.7, "asymmetry": 0.83, "Vzz_axis": "along b", "isotope": "121Sb", "quadrupole_coupling_size_MHz": 245, "highest_NQR_line_MHz": 66.7}}}, "structure": {"cell": {"a": 13.491, "b": 4.861, "c": 12.972}, "sites": [["Ba", "4c", 0.0565, 0.25, 0.1203], ["Ba", "4c", 0.2235, 0.25, 0.796], ["Ba", "4c", 0.3855, 0.25, 0.0504], ["Pt", "4c", 0.1193, 0.25, 0.3608], ["Sb", "4c", 0.2952, 0.25, 0.4862], ["Sb", "4c", 0.4765, 0.25, 0.8078]], "relaxed_in": "r²SCAN+rVV10", "starting_structure": "a calculated one from the Alexandria database"}, "ground_state": {"method": "r²SCAN+rVV10", "program": "dft", "energy_above_hull_meV_per_atom": 25, "magnetic_order": "none"}, "notes_on_the_results": {"notes": ["In 10²¹ V/m², Vzz comes out as +49.9 (asymmetry 0.16) at Pt. That isn't given as a value, since it's what is left of large parts that cancel, on which our codes have disagreed.", "By Löwdin's projections, Sb1's p orbital along the axis of Vzz holds 1.20 electrons, and the two across it 1.34 each on average; Sb2's p orbital along the axis of Vzz holds 1.16 electrons, and the two across it 1.31 each on average. These counts move charge from anions to cations, so they compare only between sites with like neighbours, and to about 0.03 electron. In our tests an imbalance of under 0.2 electron followed the gradient poorly.", "Where the asymmetry is near 1, Vzz's sign and axis say little.", "The remaining notes are on the crystal's structure and ground state.", "The ground state's band edges weren't searched for again with spin–orbit coupling, so its gap with that may be too wide."]}, "run_times": {"this_property": ["r²SCAN+rVV10 single point with electric field gradients (24 atoms, 60 k-points): 61 s on 16 vCPUs (Intel Xeon).", "r²SCAN+rVV10 single point (24 atoms, 60 k-points): 88 s on 16 vCPUs (Intel Xeon).", "Together these used 40 vCPU-minutes."]}}